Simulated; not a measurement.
{"formula": "MnPd3Ga", "space_group": "C2/c", "property": "altermagnetism and spin splitting", "method": {"name": "r²SCAN", "program": "dft", "known_error": "Its classing of a given order agreed with a second analysis for all 137 antiferromagnets in our tests, so it is as sure as the calculated order and structure."}, "notes": ["The remaining notes are on the crystal's structure and ground state.", "r²SCAN can give a metal moments that are too large, or that the real one lacks, and can choose the wrong order."], "caution": "The crystal's structure or ground state is in some doubt; see the notes after the results.", "values": {"is_altermagnet": false, "largest_spin_moment_within_a_sphere_μB": 4.07}, "structure": {"cell": {"a": 4.441, "b": 15.085, "c": 4.441, "beta": 99.07}, "sites": [["Mn", "4e", 0, 0.1486, 0.25], ["Pd", "4e", 0, 0.5582, 0.25], ["Pd", "4e", 0, 0.7497, 0.25], ["Pd", "4e", 0, 0.9415, 0.25], ["Ga", "4e", 0, 0.3546, 0.25]], "relaxed_in": "r²SCAN", "starting_structure": "a calculated one from the Alexandria database"}, "ground_state": {"method": "r²SCAN", "program": "dft", "energy_above_hull_meV_per_atom": 54, "magnetic_order": "antiferromagnetic"}, "notes_on_the_results": {"notes": ["In the calculated order, spins are parallel out to 4.20 Å, and opposed in all of the Mn–Mn pairs at 4.44 Å and in all at 4.56 Å. The real crystal's pattern can be another.", "It isn't an altermagnet, since a translation takes one spin's atoms to the other's, which makes the two spins' bands the same at every k-point. None of the orders that were searched is one.", "The remaining notes are on the crystal's structure and ground state.", "In its magnetic order, a distortion strains the crystal by up to 0.2% and shifts atoms by up to 0.01 Å, which is averaged out in the structure that is given."]}}